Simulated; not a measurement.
{"formula": "SrCuRuO5", "space_group": "C2/c", "property": "lattice thermal conductivity", "of": {"temperature_K": 300}, "method": {"name": "harmonic phonons by finite displacements in r²SCAN", "program": "Our DFT code for the forces and phonopy 4.13 for the interpolation, with our own scripts for the force constants and sums", "known_error": "In our tests of r²SCAN, 11 of 136 crystals with a measured structure had an imaginary mode, and in 7 crystals whose lowest mode was at 20i to 73i cm⁻¹, VASP's lay within 9 cm⁻¹ of it."}, "notes": ["The electrons are smeared by 0.15 eV, which weakens any anomaly that comes from the Fermi surface.", "The k-points can move a metal's low modes far: in our tests a denser mesh raised one by half in one metal, and made a large imaginary one real in another.", "The spectrum is that of this magnetic state, and weak moments that the real metal lacks could hide an instability.", "Wavevectors q are in the reciprocal axes of the conventional cell. After ≡ comes the shortest equivalent one.", "The remaining notes are on the crystal's structure and ground state.", "r²SCAN binds monovalent Cu in oxides too weakly against divalent Cu and the metal, by about 0.1 eV for each Cu atom in our test against measurement. So it makes Cu₂O unstable against CuO and Cu, though the real one is stable.", "Without a U, r²SCAN can turn an insulating oxide or halide with moments into a metal.", "r²SCAN can give a metal moments that are too large, or that the real one lacks, and can choose the wrong order."], "caution": "Some of these results are doubtful; see the notes after them.", "structure": {"cell": {"a": 6.31, "b": 9.368, "c": 7.227, "beta": 109.31}, "sites": [["Sr", "4e", 0, 0.334, 0.25], ["Cu", "4e", 0, 0.6828, 0.25], ["Ru", "4a", 0, 0, 0], ["O", "4e", 0, 0.0666, 0.25], ["O", "8f", 0.0834, 0.1913, 0.5894], ["O", "8f", 0.1918, 0.4493, 0.9357]], "relaxed_in": "r²SCAN", "starting_structure": "a calculated one from the Alexandria database"}, "values": {"conductivity_W_per_m_K": null}, "ground_state": {"method": "r²SCAN", "program": "our DFT code", "energy_above_hull_meV_per_atom": 100, "magnetic_order": "ferrimagnetic"}, "notes_on_the_results": {"notes": ["No conductivity was calculated, since the Boltzmann equation needs every phonon to be real.", "The imaginary modes weren't calculated again with more k-points, although too few can make one where the bands are steep.", "There are imaginary modes at 2 of the 6 wavevectors that were calculated. The lowest calculated mode is 51i cm⁻¹ at the zone-boundary point q = (1, 0, 0) ≡ (0, 1, 0). It has 61% of its kinetic energy on Sr, 20% on O and 19% on Cu. Sr moves furthest. So in r²SCAN the crystal would distort at 0 K, but that functional can invent such a mode in a magnetic metal. In our test it gave a stable ferromagnet (hcp Co) a mode of about 250i cm⁻¹ in two codes, where PBEsol has a real one at 266 cm⁻¹.", "The remaining notes are on the crystal's structure and ground state.", "The ground state leaves out spin–orbit coupling, which is strong on Ru, and can change or remove the moments, and with them the order and any gap."]}, "run_times": {"this_property": ["Our DFT code, r²SCAN single point, 122 runs (spin-polarised): from 21 s (16 atoms, 192 k-points) to 4.3 min (32 atoms, 96 k-points) on 16 vCPUs, summing to 2.6 h.", "phonopy, phonon spectrum and thermal properties from given force constants (16 atoms): 2 s on 4 vCPUs (AMD EPYC).", "phonopy, phonon density of states from given force constants (16 atoms): 1 s on 4 vCPUs (AMD EPYC).", "Together these used 42 vCPU-hours."]}}